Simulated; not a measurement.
{"formula": "CeFe(PO4)2", "space_group": "P-3", "property": "magnetic ordering temperature, exchange couplings and magnons", "method": {"name": "r²SCAN+U (U = 1 eV on Ce and 2.5 eV on Fe) fit to collinear orders' energies, with a classical Monte Carlo", "program": "The DFT code and UppASD 6.0.2", "known_error": "On oxides and fluorides with a U it was mostly too low, and came within a quarter of the measured ordering temperature for 7 of 9 in our first test but only 1 of 11 in a second, where it gave 0.1 to 2 times the measured one, and it was far too high for a ferromagnetic iodide."}, "notes": ["These values belong to the calculated collinear order, which may well not be the real one, and another order would have others.", "The couplings are from the energies of collinear orders, with the relaxed crystal held. 13 runs were made, in cells of up to 48 atoms. The k-meshes have 24 to 36 points.", "The Curie–Weiss temperature is much rougher than an ordering temperature, and can have the wrong sign where couplings compete.", "With a U the couplings and magnons may still be too strong. Classical spins order too low, which can hide that in the temperature.", "The remaining notes are on the crystal's structure and ground state.", "An order of f orbitals can distort a crystal far more here than it really does.", "In our tests on oxides, the gap in r²SCAN with a U missed measured ones by 0.5 eV on average, and was about as often too wide as too narrow.", "r²SCAN+U can choose the wrong magnetic order, or give one to a crystal that really has none."], "caution": "Some of these results are doubtful; see the notes after them.", "structure": {"cell": {"a": 4.97, "c": 6.841}, "sites": [["Ce", "1a", 0, 0, 0], ["Fe", "1b", 0, 0, 0.5], ["P", "2d", "1/3", "2/3", 0.2417], ["O", "2d", "1/3", "2/3", 0.0181], ["O", "6g", 0.0928, 0.3388, 0.3103]], "relaxed_in": "r²SCAN+U (U = 1 eV on Ce and 2.5 eV on Fe)", "starting_structure": "a calculated one from the Alexandria database"}, "values": {"neel_temperature_K": null}, "ground_state": {"method": "r²SCAN+U", "program": "dft", "energy_above_hull_meV_per_atom": 42, "magnetic_order": "antiferromagnetic"}, "notes_on_the_results": {"notes": ["Because of the f moments of Ce, none of the figures below is given as a value.", "They are fitted to E = −Σ J e·e over pairs of unit vectors, so a positive J favours parallel spins. There are 7 couplings, out to 5.0 Å, which take in those of longer bonds. Of the couplings, 2 are too small to tell from none, and taken as none. The fit misses the energies by 0.02 meV per spin, where those energies span 2.2 meV per spin. The spins are Ce 1.0 and Fe 5.0 μB, by the orders' net moments. Spin–orbit coupling is left out, and the functional describes the f moments of Ce badly, so what follows may be far from the truth.", "The chief couplings in meV, each with the first atom's number of such neighbours and how their spins lie: Ce–Fe −0.39 (2 at 3.42 Å, opposed); Ce–Ce +0.03 (2 at 4.97 Å, opposed); Fe–Fe −0.71 (2 at 4.97 Å, opposed), −0.69 (2 at 4.97 Å, opposed), −0.67 (2 at 4.97 Å, parallel).", "All of one atom's couplings add up to: Ce +0.74, Fe +2.25 meV. In such a sum each counts as positive where it favours this order. In the model, parallel spins lie 2.2 meV per spin above this order, with the structure held.", "Cooled in UppASD, the model ends in a spiral or canted state, 0.16 meV per spin below this order. That gain is 17.4% of the cooled state's energy. In that state the Fe–Fe pairs at 4.97 Å that are parallel in this order have a mean cosine of −0.50, and the Fe–Fe pairs at 4.97 Å that are opposed in this order have a mean cosine of −0.50.", "In a classical Monte Carlo (UppASD) the cooled state orders at 4.3 K, against 9.0 K in mean field. That state isn't the collinear order that was calculated. The Curie–Weiss temperature is −16 K for these classical spins.", "With the same couplings, quantum spins that all had one S would have mean-field and Curie–Weiss temperatures (S + 1)/S times as large as these classical ones. But the model's moments differ in size, and if the real spins do too, no such factor holds.", "The remaining notes are on the crystal's structure and ground state.", "The crystal's relaxation began in space group P-3m1 with 12 atoms in the primitive cell, and didn't keep that symmetry."]}, "run_times": {"this_property": ["r²SCAN+U single point, 13 runs (spin-polarised): from 15 s (24 atoms, 36 k-points) to 2.9 min (48 atoms, 24 k-points) on 16 vCPUs (Intel Xeon), summing to 17 min.", "UppASD, classical Heisenberg Monte Carlo temperature scan with the model's ground state (4 spins and 12 couplings per cell, supercells of some thousands of spins): 19 s on 16 vCPUs (Intel Xeon).", "Together these used 4.7 vCPU-hours."]}}